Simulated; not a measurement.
{"formula": "Li2LaBiSe4", "space_group": "P2/m", "property": "effective masses", "method": {"name": "r²SCAN+rVV10 without spin–orbit coupling or phonons, as the bare bands' conductivity masses, averaged over each edge's carriers at 300 K", "program": "The DFT code and BoltzTraP2 26.3.1", "known_error": "Without spin–orbit coupling, masses in compounds of Tl, Pb, Bi, Po or At can be far off, and in our tests on two lead chalcogenides were about four times the measured ones or more."}, "notes": ["A carrier's mass is the harmonic mean over directions.", "The distance to the next band is the least at one k-point, among the states within 0.1 eV of the edge.", "Spin–orbit coupling on its heavy atoms can change the masses markedly.", "Coordinates of k are in the reciprocal axes of the conventional cell.", "The remaining notes are on the crystal's structure and ground state.", "Without spin–orbit coupling, the gap in r²SCAN+rVV10 of a compound of Pb, Bi or Po can be far wider than the real one, as it is in PbTe and Bi₂Te₃.", "With spin–orbit coupling a gap in r²SCAN+rVV10 is usually too narrow, so it needn't be nearer the real one than the gap without."], "caution": "Some of these results are doubtful; see the notes after them.", "values": {"electron_mass_mₑ": 0.37, "electron_masses_by_direction_mₑ": {"along b": 0.2, "at 2° from c": 0.4, "at 2° from the normal to the bc plane": 1.6}, "electron_density_of_states_mass_mₑ": 0.56, "effective_density_of_conduction_states_at_300_K_per_cm3": 1.1e+19, "conduction_bottom_at": "zone-boundary point k = (0.5, 0, 0)", "distance_to_the_next_conduction_band_eV": 0.65, "hole_mass_mₑ": 0.39, "hole_masses_by_direction_mₑ": {"at 11° from [10−1]": 0.19, "at 14° from [101]": 0.61, "along b": 1.0}, "hole_density_of_states_mass_mₑ": 0.47, "effective_density_of_valence_states_at_300_K_per_cm3": 8.1e+18, "valence_top_at": "zone-boundary point k = (0, 0.5, 0)", "distance_to_the_next_valence_band_eV": 0.58}, "structure": {"cell": {"a": 6.948, "b": 4.193, "c": 7.239, "beta": 110.27}, "sites": [["Li", "1a", 0, 0, 0], ["Li", "1f", 0, 0.5, 0.5], ["La", "1e", 0.5, 0.5, 0], ["Bi", "1g", 0.5, 0, 0.5], ["Se", "2m", 0.2358, 0, 0.7405], ["Se", "2n", 0.2353, 0.5, 0.2514]], "relaxed_in": "r²SCAN+rVV10", "starting_structure": "a calculated one from the Alexandria database"}, "ground_state": {"method": "r²SCAN+rVV10", "program": "dft", "energy_above_hull_meV_per_atom": 25, "magnetic_order": "none"}, "notes_on_the_results": {"notes": ["With spin–orbit coupling the conduction bottom is at Γ, so the electrons' masses may differ from these."]}, "run_times": {"this_property": ["r²SCAN+rVV10 single point with band energies (8 atoms, 48 k-points, bands at 78 k-points): 32 s on 4 vCPUs (Intel Xeon).", "r²SCAN+rVV10 single point with band energies, 4 runs (8 atoms, 48 k-points): from 5 s (bands at 285 k-points) to 16 s (bands at 320 k-points) on 16 vCPUs, summing to 44 s.", "BoltzTraP2, band interpolation and Boltzmann transport (8 atoms, 3 bands, 582 irreducible k-points): 6 s on 4 vCPUs (Intel Xeon).", "Together these used 14 vCPU-minutes."]}}